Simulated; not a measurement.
{"step": "Si3H8* → SiH3SiH2SiH2* + H*", "covered_by": "Cl*, 14 in the cell, or 10.3 a nm²", "face": "C54-TiSi₂(111)", "about": "Part of a network of reactions for the thermal atomic layer deposition of TiSi2 on itself. The slab was cut from the crystal at rev-vdW-DF2's lattice (a = 4.805, b = 8.267, c = 8.541 Å), and is 6.9 Å thick, with its lowest 42% of atoms held and Si outermost. In rev-vdW-DF2 it had the lowest surface energy of 26 endings of 9 low-index faces that aren't polar, each in its smallest cell, at chemical potentials midway between those of the film's equilibria with its two neighbouring solids. In rev-vdW-DF2's tests of this slab with Cl, CO and an adatom, a finer k-mesh than the energies' moved an energy of adsorption by up to 0.01 eV (1.1%), a wider cell (where the site was the same) by 0.006 eV (0.5%), and more held layers by 0.04 eV (3.5%), where the percentages are of those energies' mean size. The film is taken to be this form of the crystal, though it may grow in another, or be amorphous.", "method": "Plane-wave PAW DFT in our DFT code. rev-vdW-DF2 made the structures and vibrations, from starts that learned potentials proposed, and r²SCAN+rVV10, optB88-vdW and RPBE are single points on those structures. optB88-vdW is close kin to rev-vdW-DF2, so their agreement shows little. RPBE has no dispersion, so it binds large fragments too weakly, to the slab and to each other. A star marks what is adsorbed. Energies are electronic, with no zero-point energy unless they say so. PET-MAD ran with D3 dispersion. The slab is Ti24Si48, with its lowest 30 atoms held, in a cell of 1.36 nm² by 27.5 Å, with a dipole correction. Its k-mesh is 2×2 shifted for structures and 3×3 for energies, which are extrapolated from a Gaussian smearing of 0.2 eV. Each energy had a search for lower electronic states. rev-vdW-DF2's also tested for a magnet, and the other methods have spin only where it found one. In a bond or a structure the slab's atoms are marked (s) and the layer's (l), and z is from the slab's highest atom under the layer alone. Atoms count as bonded within 1.22 times the sum of their covalent radii plus 0.1 Å, and hollows of different stacking aren't told apart. Wavenumbers are with the slab held still, so by the reduced mass the stretch of a bond to one of its atoms is too low, by up to about half where that atom is much the lighter. The layer is held still too, so the stretch of a heavy atom's bond to one of its light atoms can be several times too low. The layer's copies are spectators, and whatever the equation names is added to them. Every structure has that same count, which stay whole on the slab but are arranged anew, and its energy is taken against the layer alone, as its own search arranged it, which needn't be the lowest way. What is added can squeeze the spectators into the rest of a small cell, which can cost more than on a wide face at this coverage. Only a metal atom that is added, bare or in a complex, may bond to spectators, and not if one of its ligands is their like. Any other bond to one counts as another species, and so as another step. Whether such a layer would form, or last at a process's temperature, isn't tested here. Each reactant and product is at its lowest found, in a cell of its own with the whole layer. But Si3H8* was sought by landing the free molecule, so a lower form may lie behind a barrier. A path may pass through such a form, and the values still count from the given one.", "the_layer_alone_in_rev-vdW-DF2": {"copies_by_their_bonds": {"Cl to 1 Si and 1 Ti": 6, "Cl to 1 Si": 6, "Cl to 1 Si and 2 Ti": 2}, "it_rebuilds_the_face": "It moves atoms of the slab by up to about 1.6 Å."}, "search": "The learned potential PET-MAD began 18 scans and 40 guesses with the bonds half made, tried tops in 112 further arrangements of the spectators, and refined the lowest. DFT tried 2 of its lowest paths, and a lower one may exist. Moves between sites, of the spectators too, are taken to be faster than the step.", "known_errors": ["Against 15 barriers of small molecules on Ru, Rh, Ir and NiAl, derived from measurements (three are those of functionals that match molecular beams, one of them RPBE), the mean absolute error was 0.41 eV (46% of the mean size) in rev-vdW-DF2, 0.50 (55%) in r²SCAN+rVV10, 0.35 (39%) in optB88-vdW and 0.16 (18%) in RPBE. On average rev-vdW-DF2 put the 7 from the gas 0.56 eV (77%) too low, the 5 splittings on the surface 0.29 eV (31%) too low and the 3 recombinations 0.28 eV (22%) too high. In rev-vdW-DF2, 29 differences between them of over 0.2 eV (0.87 on average) were 58% off, and 86% had the right sign. So rev-vdW-DF2 missed our pass mark (0.2 eV and 25%, with differences under 50% off and 85% right in sign). RPBE met it. Trends between faces are barely tested. No measured case had a halogen, a precursor or a large ligand, or was on Mo or a silicide.", "That check is of clean faces. Among spectators only two values were checked, water's binding among O on Ru and CO's barrier to burning among O on Rh (with 0.44 of a layer, against the measured 0.5), and the mean absolute error was 0.18 eV (20% of the mean size) in rev-vdW-DF2, 0.33 (37%) in r²SCAN+rVV10, 0.18 (21%) in optB88-vdW and 0.27 (30%) in RPBE. These are too few for a pass.", "A lower arrangement may exist. A fragment that is no step's reactant has seldom had such a start.", "Of 161 random states and tops on covered faces, a search twice as long from another seed found one lower by over 0.1 eV for 29 (18%), by 1.12 eV at most, and only a higher one for 25. It found one for 1 of the 2 that had none.", "In 14 random cases with no spin in the narrower cells, VASP's r²SCAN+rVV10 gave the saddles' heights over their two ends within 0.008 eV of this program's on average (1.0% of their mean size), and 0.04 eV at worst."], "outcome": "The top is a saddle that was converged on DFT's forces, with a negative curvature along its mode. DFT relaxations from its two sides gave the structures before and after it. Those could stop at 0.05 eV/Å, so either may be a shelf and no true minimum.", "top_above_the_free_molecule_eV": {"covered": {"r²SCAN+rVV10": 1.14, "optB88-vdW": 0.99, "RPBE": 2.35, "signs": "agree"}, "clean": {"rev-vdW-DF2": -0.63, "r²SCAN+rVV10": -0.65, "optB88-vdW": -0.43, "RPBE": 0.55}}, "top_above_the_products_eV": {"covered": {"r²SCAN+rVV10": 1.43, "optB88-vdW": 1.16, "RPBE": 1.06}, "clean": {"rev-vdW-DF2": 0.59, "r²SCAN+rVV10": 0.64, "optB88-vdW": 0.62, "RPBE": 0.45}}, "rise_of_the_top_from_the_clean_face_eV": {"r²SCAN+rVV10": 1.79, "optB88-vdW": 1.42, "RPBE": 1.81, "signs": "agree"}, "rates": {"about": "By transition-state theory, at kT/h over the highest in free energy of the top and the two sides, with no tunnelling, diffusion or count of equivalent paths. Where two fragments meet, a constant is per site, and is to be multiplied by both coverages. The adsorbate's atoms vibrate harmonically on a rigid slab, with imaginary modes and those under 50 cm⁻¹ raised to that, which understates the entropy of what is loosely bound. They leave out the layer's own vibrations and the entropy of its arrangements. The reactants apart have no energy here, so no rise to them is counted.", "°C": [200, 300, 400], "backward": {"rev-vdW-DF2_zero_point_change_to_the_top_eV": -0.08, "rev-vdW-DF2_prefactor_over_the_top_at_300_°C_per_s": "9.8e+13", "log10_rate_constant_per_s": {"rev-vdW-DF2": [2.3, 4.4, 5.9], "r²SCAN+rVV10": [-0.4, 2.2, 4.0], "optB88-vdW": [2.4, 4.5, 6.0], "RPBE": [3.5, 5.4, 6.8], "range": [3.9, 3.2, 2.8], "range_without_RPBE": [2.8, 2.3, 2.0]}}}, "in_rev-vdW-DF2": {"apart": {"H*": "H to 2 Si", "SiH3SiH2SiH2*": "Si to 1 Si and 1 Ti; H to 1 Ti"}, "along_the_path": {"before": {"eV_against_the_top_on_the_structures_mesh": -0.97, "parting_Si8–H9_Å": 1.55, "bonded": "no bond to the slab"}, "top": {"eV_against_the_top_on_the_structures_mesh": 0.0, "parting_Si8–H9_Å": 1.75, "bonded": "Si to 1 Si; H to 1 Si"}, "after": {"eV_against_the_top_on_the_structures_mesh": -1.35, "parting_Si8–H9_Å": 3.05, "bonded": "Si to 1 Si; H to 1 Si and 1 Ti"}}, "at_the_top": {"bonds_to_the_slab_Å": {"Si8–Si(s)": [2.64], "H9–Si(s)": [1.68]}, "own_bonds_Å": {"Si1–H2": 1.49, "Si1–H3": 1.49, "Si1–H4": 1.49, "Si1–Si5": 2.35, "Si5–H6": 1.49, "Si5–H7": 1.49, "Si5–Si8": 2.35, "Si8–H9": 1.75, "Si8–H10": 1.5, "Si8–H11": 1.5}, "bader_charge_e": -0.1, "bader_charges_e": {"Si1": 1.99, "Si5": 1.42, "Si8": 1.45}, "work_function_eV": {"the_layer_alone": 5.46, "with_it": 4.99}, "wavenumbers_cm-1": "662i 34 49 58 68 87 94 121 197 324 377 392 423 483 514 615 652 669 701 713 841 864 884 913 919 1301 2096 2116 2150 2157 2163 2167 2194", "to_the_nearest_spectators_Å": ["H7–Cl(l) 2.85", "H11–Cl(l) 3.03", "H7–Cl(l) 3.11"]}}, "notes": ["In rev-vdW-DF2 the reactant's state has a rearranged layer and slab, which by themselves lie 0.58 eV below those against which the top is taken. The path wasn't joined to it, so no energy or rate is taken from that state."], "doubts": ["Some of these results are doubtful; see the notes after them."], "notes_on_the_results": {"doubts": ["H*, with the layer, moves an atom of the slab by about 2.08 Å, so it doesn't simply lie on the face as that was cut.", "In rev-vdW-DF2 1 of 4 starts of H* didn't stay as they were. The lowest of those moved an atom of the surface by 2.3 Å, 0.01 eV below the given state, which may be short-lived.", "SiH3SiH2SiH2*, with the layer, moves an atom of the slab by about 2.03 Å, so it doesn't simply lie on the face as that was cut.", "The top, with the layer, moves an atom of the slab by about 2.13 Å, so it doesn't simply lie on the face as that was cut."]}, "run_times": ["a search for a fragment's layers with the learned potential PET-MAD (96 atoms): 2,036 s on 16 vCPUs (AMD EPYC).", "anneals by molecular dynamics, and relaxations with a learned potential, and not DFT (86 atoms): 77 s on one shared H100.", "relaxations with a learned potential, and not DFT (86 atoms): 2 s on one shared H100.", "rev-vdW-DF2 relaxation of a slab in our DFT code, 5 runs (86 atoms): 74 to 149 s each on 16 vCPUs (AMD EPYC).", "rev-vdW-DF2 single point on a slab in our DFT code, with a search for lower electronic states, 4 runs (86 to 97 atoms): 29 to 411 s each on 16 vCPUs (AMD EPYC, Intel Xeon).", "a search for a fragment's poses with the learned potential PET-MAD (83 atoms): 1,193 s on 16 vCPUs (AMD EPYC).", "a search for a step's saddles with the learned potential PET-MAD, 2 runs (83 to 97 atoms): 740 to 2,639 s each on 16 vCPUs (AMD EPYC).", "a search for a fragment's poses among spectators with the learned potential PET-MAD (97 atoms): 544 s on 16 vCPUs (AMD EPYC).", "rev-vdW-DF2 search for a saddle and its ends in our DFT code, with the learned potential PET-MAD choosing the steps (97 atoms): 1,302 s on 16 vCPUs (Intel Xeon).", "r²SCAN+rVV10 single point on a slab in our DFT code, with a search for lower electronic states, 2 runs (86 to 97 atoms): 132 to 194 s each on 16 vCPUs (AMD EPYC, Intel Xeon).", "optB88-vdW single point on a slab in our DFT code, with a search for lower electronic states, 2 runs (86 to 97 atoms): 48 to 75 s each on 16 vCPUs (AMD EPYC).", "RPBE single point on a slab in our DFT code, with a search for lower electronic states, 2 runs (86 to 97 atoms): 45 to 48 s each on 16 vCPUs (AMD EPYC, Intel Xeon).", "rev-vdW-DF2 force constants of an adsorbate by finite differences in our DFT code, 2 runs (97 atoms): 429 to 547 s each on 16 vCPUs (AMD EPYC)."]}